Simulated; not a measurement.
{"formula": "AgF3", "space_group": "Pnma", "property": "electric field gradients and quadrupole couplings", "method": {"name": "r²SCAN", "program": "dft", "known_error": "In our tests on 74 crystals, none a known magnet or with a U, 83 quadrupole couplings lay typically 10% from the measured ones, but small ones can be far off, and in four salts with nearly degenerate d orbitals Fe's Mössbauer splittings were mostly 1.6 to 3 times too large."}, "notes": ["The gradients are for atoms at rest. Vzz is the tensor's principal value of largest size. A site's number counts its element's sites in the structure's order.", "The gradients are those of the magnetic state, whose order, uneven filling of the orbitals or slight distortion can give a site a gradient or an asymmetry that the structure's symmetry forbids. Where it makes a site's atoms differ, the largest is given.", "The remaining notes are on the crystal's structure and ground state.", "r²SCAN can choose the wrong magnetic order, or give one to a crystal that really has none."], "caution": "The crystal's structure or ground state is in some doubt; see the notes after the results.", "structure": {"cell": {"a": 5.692, "b": 7.921, "c": 5.509}, "sites": [["Ag", "4a", 0, 0, 0], ["F", "4c", 0.0149, 0.25, 0.0894], ["F", "8d", 0.2076, 0.0446, 0.7047]], "relaxed_in": "r²SCAN", "starting_structure": "a calculated one from the Alexandria database"}, "values": {"sites": {"Ag": {"Vzz_1e21_V_per_m2": -0.57, "asymmetry": 0.27, "Vzz_axis": "at 48° to its shortest bond (to F)"}, "F1": {"Vzz_1e21_V_per_m2": 25.4, "asymmetry": 0.13}, "F2": {"Vzz_1e21_V_per_m2": 25.4, "asymmetry": 0.13}}}, "ground_state": {"method": "r²SCAN", "program": "dft", "energy_above_hull_meV_per_atom": 0, "magnetic_order": "antiferromagnetic"}, "notes_on_the_results": {"notes": ["By Löwdin's projections, Ag's d orbitals hold 8.96 electrons, and dxy + dx²−y² − (dxz + dyz)/2 − dz² is 0.00, with z along the axis of Vzz. These counts move charge from anions to cations, so they compare only between sites with like neighbours, and to about 0.03 electron. A positive imbalance makes Vzz more positive, but uneven p orbitals, which aren't counted, often outweigh it.", "The remaining notes are on the crystal's structure and ground state.", "Without a U, the gap in r²SCAN of a compound with moments on an open d shell can be several times too narrow."]}, "run_times": {"this_property": ["r²SCAN single point with electric field gradients (16 atoms, 150 k-points, spin-polarised): 34 s on 16 vCPUs (AMD EPYC).", "r²SCAN single point (16 atoms, 150 k-points, spin-polarised): 37 s on 16 vCPUs (AMD EPYC).", "Together these used 19 vCPU-minutes."]}}